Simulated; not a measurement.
{"formula": "Ba2VO(PO4)2", "space_group": "C2/c", "property": "magnetic ground state among collinear orders", "method": {"name": "r²SCAN+U (U = 1 eV on V)", "program": "dft", "known_error": "On oxides and halides with a U in our tests, it told rightly whether a magnet has a net moment or is an antiferromagnet in 158 of 184, missed measured ordered moments by 0.3 μB on average, and gave an order to 10 of 11 that really have none. Its competing phases and elements may have used one too. Put on one zero, their energies agreed within 0.13 meV per atom in nine of ten, but about one magnetic run in fifty ended in another state."}, "notes": ["The moments are spins alone, and a site's is that within a sphere whose radius is about 0.4 of its atom's shortest bond.", "A label such as O1 counts that element's sites, in the structure's order.", "A measured crystal that otherwise matches it is reported with a distortion to a lower symmetry, which the calculated one lacks.", "A U can give moments to a compound with one d electron that really has none, as it does the metal SrVO₃, and VO₂, whose ions really pair."], "caution": "Some of these results are doubtful; see the notes after them.", "structure": {"cell": {"a": 17.633, "b": 5.483, "c": 9.453, "beta": 110.28}, "sites": [["Ba", "8f", 0.1628, 0.0183, 0.3271], ["V", "4e", 0, 0.5655, 0.25], ["P", "8f", 0.1306, 0.4687, 0.5743], ["O", "4e", 0, 0.8626, 0.25], ["O", "8f", 0.0557, 0.4008, 0.4351], ["O", "8f", 0.1037, 0.4867, 0.7149], ["O", "8f", 0.1693, 0.2901, 0.0581], ["O", "8f", 0.1909, 0.2571, 0.6016]], "relaxed_in": "r²SCAN+U (U = 1 eV on V)", "starting_structure": "a measured one from the Crystallography Open Database"}, "values": {"magnetic_order": "ferromagnetic", "kind_of_order_is_decided_in_this_method": false, "net_moment_μB_per_formula_unit": 1.0, "magnetisation_T": 0.054, "site_moments_μB": {"V": 0.71, "O1": -0.09}, "list_of_orders": [{"order": "parallel spins", "energy_meV_per_magnetic_atom": 0}, {"order": "spins opposed in none of the V–V pairs at 4.78 Å, none at 5.48 Å and all at 8.68 Å", "energy_meV_per_magnetic_atom": 0.0}, {"order": "spins opposed in none of the V–V pairs at 4.78 Å, all at 5.48 Å and half at 8.68 Å", "energy_meV_per_magnetic_atom": 0.0}, {"order": "spins opposed in half of the V–V pairs at 4.78 Å, all at 5.48 Å and none at 8.68 Å", "energy_meV_per_magnetic_atom": 0.2}, {"order": "spins opposed in all of the V–V pairs at 4.78 Å, all at 5.48 Å and half at 8.68 Å", "energy_meV_per_magnetic_atom": 0.4}]}, "ground_state": {"method": "r²SCAN+U", "program": "dft", "energy_above_hull_meV_per_atom": 0}, "notes_on_the_results": {"notes": ["By their coarse meshes of k-points, the list's energies can be several meV off.", "The lowest orders that were compared lie within 1 meV per magnetic atom of each other, so in this method the crystal would order only below about 10 K, if at all, unless other pairs of spins couple more strongly.", "The crystal's relaxation began in space group C2 with 28 atoms in the primitive cell, and ended within 0.03 Å of the higher symmetry of space group C2/c.", "The magnetic order is undecided, since the lowest states are too close to rank with confidence. One of them has opposed spins and no net moment, and the values are for another.", "This is the lowest state found from ten collinear starts. The list's distances and energies, per V, are from rougher runs with fewer k-points, on the structure relaxed from parallel spins. With the two compared states relaxed and with the full k-points, the best other state lies within 0.1 meV per V of it. In the rougher runs, an opposed order at +0.4 meV per V has a gap in r²SCAN+U that is 0.10 eV wider than parallel spins'. The list leaves out further states, from +0.2 up.", "The electrons with a U may settle in several states, and this is the lowest that a search found in this cell."]}}